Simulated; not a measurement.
{"material": "amorphous SiO₂/largely crystalline HfO₂ with an oxide layer of 75% Ba and 25% V", "family": "dipole layers between amorphous silica and largely crystalline hafnia", "design": {"dopant": "V", "codopant": "Ba", "share": 75}, "added_cations_1e14_per_cm2": {"Ba": 5.44, "V": 1.81}, "method": "Learned potentials made this structure. NEP89 quenched the two films, and PET-MAD relaxed them, and then, with every mass set to 25 u, melted the middle of the stack at 5000 K, held it at 3200 K for 4.5 ps, cooled it to 1400 K in 9 ps and then to 100 K, and relaxed it. r²SCAN at 500 eV (PAW, Γ point, dipole correction) then relaxed it for up to 12 steps, towards 0.12 eV/Å. Atoms tagged 0 stayed where the potentials put them, and those tagged 2 moved as one body. The undoped stacks' and crystalline oxides' values were calculated beforehand in the DFT code, with the same PAW files. A threshold shift is the vacuum step of a blank, which is the same stack with a layer of HfO₂, less this stack's.", "check_against_measurements": "This method missed its check: for six elements, differences between mean shifts were 0.32 V off, where 0.25 was allowed and predicting no change gives 0.44. That supports a large change's direction, and not its size. The other quantities are unchecked. No measured shift was compared for Ba. No measured shift was compared for V.", "limits": "There is no silicon channel, gate metal or fixed charge, and the layer was put at the interface by hand. The potentials have no explicit long-range electrostatics. PET-MAD's energies favour large dipoles more than r²SCAN's do, so it probably exaggerates differences between layers. The slab's free faces can set its gap. The melt's height is fixed by an assumed volume for each oxide, which the added thickness mostly repeats.", "note": "This is one small glass. Its step scatters from glass to glass by 0.6 to 1.2 V, depending on the layer, so only the mean of many is a prediction. A state's shares are as the DFT code divides it among the atoms, and another division would give other shares.", "zero_of_the_shifts": "The blank only adds HfO₂ to HfO₂, which should shift nothing, yet its vacuum step lies 0.26 ± 0.05 V from that of the stack with no layer, for an unknown cause. So the zero of these shifts is unsure by about that much, and those from the blank were mostly more negative than the measured ones.", "threshold_shift_of_all_cells_V": {"mean": -1.229, "standard_error": 0.091, "cells": 128, "mean_from_the_stack_with_no_layer": -0.965}, "r2SCAN": {"vacuum_step_hafnia_less_silica_eV": -0.918, "slab_gap_eV": 3.319, "highest_filled_state_shares": {"Si": 0.04, "O": 0.94, "Hf": 0.0, "Ba": 0.01, "V": 0.0}, "lowest_empty_state_shares": {"Si": 0.0, "O": 0.28, "Hf": 0.02, "Ba": 0.02, "V": 0.68}, "threshold_shift_V": -0.33, "largest_force_left_eV_per_angstrom": 0.101, "dopants": {"Ba": {"effective_coordination_number": 4.78, "oxygen_bond_angstrom": 2.666, "share_of_its_oxygens_on_Si": 0.52, "share_of_its_oxygens_on_Hf": 0.39}, "V": {"effective_coordination_number": 3.77, "oxygen_bond_angstrom": 1.713, "share_of_its_oxygens_on_Si": 0.12, "share_of_its_oxygens_on_Hf": 0.38}}, "Si_O_Si_bridges": 43, "oxygens_on_one_Si": 10, "O_O_bonds": 0}, "structure_from_the_learned_potentials": {"cell_angstrom": [10.5, 10.5, 30.0], "elements": "Si O O O O O O Si O Si O O Si O Si Si O O O O O O O Si O Si Si Si O Si O O Si O Si O O O Si Si O O O O O O Si Si O O O O O O Si Si O O O O O Si Si O O O O Si O Si O Si Hf O O Hf O O Hf Hf Hf O O Hf O O Hf O O O O O O Hf Hf O O Hf O O O O O O O O Hf O O Hf O O Hf Hf O O Hf O O O O O O Hf O Hf O O O Hf O O O Hf Hf Hf Hf O O O O O Hf Hf O Ba Ba O O O V Ba O Ba O O Ba O V O O O Ba", "tags": "1110101010101110100110010101011000111110100101100001110011010011010000012111122211122211212122121112111211122212212212112221211112122121212122221111111111111111111", "positions_angstrom": [[8.803, 2.212, 17.065], [1.976, 10.48, 11.226], [8.064, 3.658, 17.169], [4.388, 4.452, 6.235], [4.524, 7.002, 15.055], [7.135, 4.186, 6.168], [2.357, 0.067, 13.838], [8.097, 5.47, 6.544], [9.754, 2.147, 15.778], [2.338, 1.19, 5.98], [6.079, 1.46, 9.993], [5.652, 2.505, 7.612], [5.588, 7.358, 9.808], [8.108, 8.757, 11.727], [9.02, 4.759, 11.695], [0.326, 8.301, 8.604], [9.211, 6.374, 11.663], [5.387, 7.601, 8.213], [7.51, 8.94, 7.146], [6.441, 0.03, 12.668], [2.252, 2.469, 15.319], [2.685, 3.723, 7.947], [7.8, 0.941, 7.737], [1.45, 3.47, 11.274], [9.202, 10.196, 5.591], [4.679, 2.056, 10.642], [0.176, 9.542, 5.922], [4.267, 5.033, 11.43], [9.549, 5.746, 5.843], [2.53, 0.877, 12.466], [7.036, 6.613, 9.979], [5.148, 8.707, 5.951], [6.307, 1.23, 8.384], [0.181, 9.492, 7.536], [1.728, 8.866, 11.118], [1.665, 2.314, 12.411], [9.538, 8.127, 9.581], [4.513, 6.254, 10.401], [7.374, 5.204, 9.272], [5.132, 10.328, 6.207], [4.892, 5.464, 12.898], [1.743, 5.409, 6.007], [5.978, 4.854, 8.449], [2.69, 4.552, 11.427], [0.517, 6.892, 7.814], [3.573, 1.876, 9.515], [5.552, 6.683, 13.859], [0.481, 6.482, 6.24], [0.49, 7.967, 5.454], [2.345, 2.781, 5.522], [3.814, 0.568, 5.662], [5.712, 8.763, 10.601], [1.622, 8.553, 9.528], [0.101, 4.264, 11.615], [2.765, 4.144, 6.377], [6.256, 7.944, 6.882], [8.054, 4.288, 10.44], [5.881, 7.982, 13.004], [8.501, 5.274, 8.119], [5.052, 3.61, 11.066], [6.557, 0.323, 5.544], [7.849, 10.387, 6.475], [6.538, 9.103, 12.011], [0.251, 8.521, 11.832], [1.267, 0.123, 5.35], [1.201, 2.77, 9.825], [5.297, 0.058, 7.833], [2.272, 2.344, 8.693], [1.971, 1.234, 7.563], [5.749, 4.013, 7.058], [7.004, 6.656, 6.264], [9.357, 7.926, 11.196], [9.981, 2.226, 24.215], [4.367, 2.231, 19.015], [7.11, 4.056, 20.999], [0.437, 5.713, 20.479], [9.85, 3.875, 20.621], [3.583, 3.975, 24.642], [2.141, 7.474, 23.12], [4.732, 5.724, 24.208], [3.137, 4.0, 19.271], [7.012, 9.257, 18.918], [7.14, 7.484, 20.875], [9.98, 5.726, 24.223], [5.981, 5.724, 22.623], [6.023, 0.473, 24.589], [0.535, 2.207, 20.475], [9.622, 2.144, 18.549], [8.832, 7.477, 24.65], [3.318, 0.724, 17.08], [8.835, 0.482, 24.65], [1.89, 0.466, 20.925], [8.833, 3.974, 24.645], [4.73, 9.221, 24.213], [0.456, 9.236, 20.45], [0.731, 9.219, 22.638], [3.426, 3.885, 17.197], [8.309, 4.034, 19.281], [1.833, 9.215, 18.937], [0.774, 3.977, 24.588], [7.01, 5.653, 18.996], [4.563, 7.499, 20.84], [9.854, 0.528, 20.622], [3.259, 9.222, 22.826], [9.527, 5.727, 18.952], [4.604, 0.43, 20.723], [3.122, 7.492, 19.415], [8.51, 2.227, 22.826], [0.775, 0.476, 24.588], [7.396, 7.476, 23.116], [7.911, 7.266, 17.047], [3.583, 7.474, 24.64], [9.982, 9.225, 24.225], [5.71, 5.749, 20.538], [8.51, 9.228, 22.839], [3.255, 5.724, 22.824], [8.302, 0.402, 19.264], [0.738, 2.225, 22.632], [4.584, 4.026, 20.728], [7.122, 0.366, 20.98], [0.729, 5.729, 22.636], [3.262, 2.223, 22.831], [6.024, 3.981, 24.588], [5.702, 2.234, 20.56], [3.584, 0.472, 24.644], [5.727, 9.21, 20.506], [4.343, 9.152, 18.862], [4.34, 5.84, 18.918], [1.858, 5.78, 19.053], [7.398, 0.477, 23.122], [8.161, 8.785, 14.909], [8.508, 5.727, 22.835], [6.023, 7.47, 24.584], [8.393, 7.459, 19.166], [7.394, 3.977, 23.116], [3.188, 0.485, 19.242], [4.73, 2.224, 24.22], [9.861, 7.491, 20.676], [5.984, 2.23, 22.638], [1.859, 3.956, 20.949], [0.774, 7.476, 24.598], [5.984, 9.22, 22.631], [2.145, 3.974, 23.115], [2.147, 0.473, 23.117], [4.078, 1.397, 12.016], [0.125, 4.108, 14.565], [2.231, 7.911, 14.143], [7.973, 0.802, 17.163], [6.978, 6.201, 14.573], [9.932, 6.678, 15.089], [8.344, 7.225, 15.362], [0.912, 0.314, 16.125], [2.794, 8.012, 11.914], [5.771, 5.065, 16.745], [5.049, 2.408, 15.564], [9.541, 9.211, 18.868], [6.028, 9.672, 16.482], [7.175, 2.228, 19.253], [3.549, 2.358, 16.353], [1.856, 2.216, 18.978], [8.506, 4.09, 13.042], [1.861, 7.522, 20.985], [6.598, 2.33, 13.354]]}, "structure_after_r2SCAN": {"cell_angstrom": [10.5, 10.5, 30.0], "elements": "Si O O O O O O Si O Si O O Si O Si Si O O O O O O O Si O Si Si Si O Si O O Si O Si O O O Si Si O O O O O O Si Si O O O O O O Si Si O O O O O Si Si O O O O Si O Si O Si Hf O O Hf O O Hf Hf Hf O O Hf O O Hf O O O O O O Hf Hf O O Hf O O O O O O O O Hf O O Hf O O Hf Hf O O Hf O O O O O O Hf O Hf O O O Hf O O O Hf Hf Hf Hf O O O O O Hf Hf O Ba Ba O O O V Ba O Ba O O Ba O V O O O Ba", "tags": "1110101010101110100110010101011000111110100101100001110011010011010000012111122211122211212122121112111211122212212212112221211112122121212122221111111111111111111", "positions_angstrom": [[8.489, 2.153, 16.738], [2.038, 10.464, 11.14], [7.789, 3.621, 16.827], [4.388, 4.452, 6.235], [4.478, 7.088, 14.969], [7.135, 4.186, 6.168], [2.342, -0.017, 13.741], [8.097, 5.47, 6.544], [9.408, 2.055, 15.427], [2.338, 1.19, 5.98], [6.085, 1.462, 9.99], [5.652, 2.505, 7.612], [5.587, 7.364, 9.799], [8.095, 8.752, 11.696], [9.036, 4.781, 11.69], [0.326, 8.301, 8.604], [9.255, 6.393, 11.651], [5.387, 7.601, 8.213], [7.51, 8.94, 7.146], [6.436, 0.035, 12.659], [1.943, 2.375, 15.098], [2.685, 3.723, 7.947], [7.8, 0.941, 7.737], [1.428, 3.438, 11.238], [9.202, 10.196, 5.591], [4.692, 2.062, 10.648], [0.176, 9.542, 5.922], [4.231, 5.023, 11.381], [9.549, 5.746, 5.843], [2.551, 0.847, 12.408], [7.032, 6.616, 9.98], [5.148, 8.707, 5.951], [6.307, 1.23, 8.384], [0.181, 9.492, 7.536], [1.746, 8.859, 11.089], [1.672, 2.265, 12.337], [9.536, 8.139, 9.57], [4.512, 6.257, 10.375], [7.373, 5.206, 9.273], [5.132, 10.328, 6.207], [4.768, 5.486, 12.87], [1.743, 5.409, 6.007], [5.978, 4.854, 8.449], [2.67, 4.52, 11.339], [0.517, 6.892, 7.814], [3.573, 1.907, 9.529], [5.471, 6.716, 13.748], [0.481, 6.482, 6.24], [0.49, 7.967, 5.454], [2.345, 2.781, 5.522], [3.814, 0.568, 5.662], [5.719, 8.795, 10.545], [1.632, 8.522, 9.509], [0.101, 4.244, 11.628], [2.765, 4.144, 6.377], [6.256, 7.944, 6.882], [8.069, 4.308, 10.442], [5.816, 8.007, 12.906], [8.501, 5.274, 8.119], [5.063, 3.618, 11.067], [6.557, 0.323, 5.544], [7.849, 10.387, 6.475], [6.531, 9.128, 11.959], [0.253, 8.571, 11.807], [1.267, 0.123, 5.35], [1.157, 2.755, 9.784], [5.297, 0.058, 7.833], [2.272, 2.344, 8.693], [1.971, 1.234, 7.563], [5.749, 4.013, 7.058], [7.004, 6.656, 6.264], [9.367, 7.947, 11.18], [9.629, 2.202, 23.877], [4.055, 2.216, 18.636], [6.778, 4.039, 20.659], [0.118, 5.686, 20.14], [9.521, 3.836, 20.276], [3.231, 3.951, 24.303], [1.789, 7.45, 22.782], [4.38, 5.699, 23.869], [2.802, 3.982, 18.946], [6.692, 9.225, 18.597], [6.794, 7.455, 20.553], [9.627, 5.702, 23.885], [5.629, 5.7, 22.284], [5.671, 0.449, 24.251], [0.2, 2.17, 20.138], [9.318, 2.08, 18.202], [8.48, 7.453, 24.312], [3.003, 0.639, 16.796], [8.483, 0.458, 24.311], [1.547, 0.431, 20.587], [8.48, 3.95, 24.307], [4.378, 9.197, 23.875], [0.129, 9.217, 20.116], [0.379, 9.195, 22.3], [3.049, 3.892, 16.876], [7.991, 4.016, 18.951], [1.503, 9.189, 18.591], [0.422, 3.953, 24.25], [6.697, 5.627, 18.665], [4.223, 7.469, 20.518], [9.51, 0.508, 20.302], [2.907, 9.198, 22.488], [9.216, 5.702, 18.629], [4.27, 0.414, 20.376], [2.807, 7.464, 19.092], [8.158, 2.203, 22.488], [0.423, 0.452, 24.25], [7.044, 7.452, 22.778], [7.698, 7.285, 16.797], [3.231, 7.45, 24.302], [9.63, 9.201, 23.887], [5.382, 5.724, 20.205], [8.158, 9.204, 22.5], [2.903, 5.7, 22.486], [7.965, 0.367, 18.94], [0.386, 2.201, 22.294], [4.253, 3.995, 20.39], [6.778, 0.346, 20.641], [0.377, 5.705, 22.298], [2.91, 2.199, 22.493], [5.672, 3.957, 24.25], [5.373, 2.212, 20.213], [3.232, 0.448, 24.306], [5.39, 9.183, 20.172], [4.021, 9.111, 18.541], [4.021, 5.814, 18.59], [1.528, 5.755, 18.701], [7.045, 0.453, 22.783], [8.094, 8.786, 14.692], [8.156, 5.703, 22.497], [5.671, 7.446, 24.246], [8.08, 7.442, 18.874], [7.042, 3.953, 22.778], [2.858, 0.445, 18.91], [4.378, 2.2, 23.882], [9.534, 7.466, 20.362], [5.632, 2.206, 22.299], [1.52, 3.942, 20.609], [0.421, 7.452, 24.26], [5.632, 9.196, 22.293], [1.793, 3.95, 22.777], [1.794, 0.449, 22.779], [4.101, 1.382, 12.011], [0.02, 4.157, 14.656], [2.087, 7.815, 14.084], [7.617, 0.775, 16.841], [6.896, 6.188, 14.395], [9.862, 6.732, 14.989], [8.245, 7.232, 15.165], [0.574, 0.211, 15.787], [2.778, 7.972, 11.891], [5.463, 4.982, 16.463], [4.728, 2.393, 15.328], [9.225, 9.194, 18.555], [5.738, 9.584, 16.096], [6.862, 2.214, 18.925], [3.241, 2.299, 16.135], [1.535, 2.19, 18.647], [8.495, 4.148, 13.04], [1.525, 7.493, 20.639], [6.692, 2.332, 13.416]]}, "run_times": ["melt and quench of 2 cells with the learned potential PET-MAD, 64 runs (163 atoms): 2,195 to 5,053 s each on 4 vCPUs (AMD EPYC, Intel Xeon).", "r²SCAN relaxation, 128 runs (163 atoms): 127 to 901 s each on 16 vCPUs (AMD EPYC, Intel Xeon).", "HSE06 single point, 4 runs (163 atoms): 440 to 866 s each on 16 vCPUs (AMD EPYC, Intel Xeon)."]}